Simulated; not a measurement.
{"formula": "ZnSnWO6", "space_group": "P-31c", "property": "elastic stiffness", "method": {"name": "r²SCAN, from the stresses under strains of about 1% with the atoms relaxed, at 0 K", "program": "dft", "known_error": "In our tests of r²SCAN on semiconductors and insulators without moments, the bulk modulus was typically 6% from the measured one (167 crystals), and the shear modulus 4%, mostly too high (57)."}, "notes": ["The constants are the independent ones, in Voigt's notation, with x along a and y in the plane of a and b.", "The first three moduli are a polycrystal's, as Hill's means of Reuss's and Voigt's bounds, and they give the sound speeds and the Debye temperature. The hydrostatic bulk modulus is a single crystal's, in the limit of zero pressure. The minimum conductivity is Cahill's estimate of what vibrations alone would carry in the same solid fully disordered, at high temperature, and isn't the crystal's.", "An elastically stable crystal can still have unstable vibrations.", "The values leave out spin–orbit coupling.", "The remaining notes are on the crystal's structure and ground state.", "The gap in r²SCAN is typically 20 to 30% too narrow, by our tests."], "structure": {"cell": {"a": 5.073, "c": 9.018}, "sites": [["Zn", "2c", "1/3", "2/3", 0.25], ["Sn", "2b", 0, 0, 0], ["W", "2d", "2/3", "1/3", 0.25], ["O", "12i", 0.0272, 0.3499, 0.6298]], "relaxed_in": "r²SCAN", "starting_structure": "a calculated one from the Alexandria database"}, "values": {"bulk_modulus_GPa": 201, "shear_modulus_GPa": 89.2, "young_modulus_GPa": 233, "poisson_ratio": 0.31, "elastically_stable": true, "elastic_constants_GPa": {"C11": 325, "C12": 162, "C13": 144, "C33": 275, "C44": 106, "C15": 5.8}, "density_g_per_cm3": 7.67, "hydrostatic_bulk_modulus_GPa": 200, "bulk_modulus_bounds_GPa": [200, 202], "shear_modulus_bounds_GPa": [88.1, 90.3], "universal_anisotropy_index": 0.14, "bulk_over_shear_modulus": 2.26, "young_moduli_along_x_y_z_GPa": [219, 219, 190], "linear_compressibilities_along_x_y_z_per_TPa": [1.42, 1.42, 2.15], "longitudinal_sound_speed_km_per_s": 6.46, "transverse_sound_speed_km_per_s": 3.41, "mean_sound_speed_km_per_s": 3.81, "debye_temperature_K": 508, "minimum_lattice_thermal_conductivity_W_per_m_K": 1.5}, "ground_state": {"method": "r²SCAN", "program": "dft", "energy_above_hull_meV_per_atom": 110, "magnetic_order": "none"}, "run_times": {"this_property": ["r²SCAN relaxation in a fixed cell for the elastic constants, 5 runs (18 atoms, 144 k-points): from 6 s (1 step) to 24 s (6 steps) on 16 vCPUs (AMD EPYC), summing to 92 s."]}}